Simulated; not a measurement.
{"what": "Modifying a surface, as before an etch: added F, on bare NbN(100)", "coverage": "16 F atoms in the cell, which is 20.6 per nm², or 2 for each (1×1) cell of the unreconstructed face", "series": "The coverage changes, through 1, 2, 4, 6, 8, 12, 16 and 24 in the cell.", "method": "Plane-wave PAW DFT in our DFT code, with a smooth cutoff centred on 570 eV, a shifted 4×4 mesh, a dipole correction, and Gaussian smearing of 0.2 eV, extrapolated to zero. Slabs and gases were relaxed in r²SCAN+rVV10. RPBE and rev-vdW-DF2 are single points on the r²SCAN+rVV10 structures and lattice, and of those only rev-vdW-DF2 has dispersion. The cell keeps the untreated lattice, so a modified layer can be strained. Energies have no zero-point, thermal or spin–orbit terms, and none is a barrier. Each slab's energy had a search for lower electronic states, spin-polarised ones included. Each gas is the lowest of a few shapes, in each functional's own lowest spin, which needn't be the measured ground state.", "starting_surface": "Nb₃₂N₃₂, over 77.5 Å². The slab was cut from the bulk crystal, with 4 atomic layers. The lowest 2 are held at the bulk's places.", "search": "Basin hopping with short anneals, on the learned potentials PET-MAD-XS and PET-MAD-S (1.6), which have no spin, tried 24,567 structures, with the added atoms on the surface, in its bonds and beneath it. From the lowest, 400 more were tried on another learned potential. The lowest structures on like materials, at a neighbouring coverage (after a further search) and with other added elements were also tried here, first on a learned potential. The structure shown was missed by this coverage's own search, and found by a further search from a neighbouring coverage's lowest. The surface's own atoms could move, but none was added or lost. A structure didn't count if a molecule had come off, if two like added atoms had bonded, if one lay among the held atoms, or if it stood over 6 Å above the starting top. DFT calculated 23 of them and relaxed 13, with PET-MAD-S choosing the optimiser's steps. DFT ranked them without spin, apart from the few that had a search for lower states, and then tried 15 of the others again with spin. The lowest in this cell needn't be the real surface's form, nor one that it can reach.", "known_errors": "This surface's values haven't been checked against measurements. On elemental metals, r²SCAN+rVV10 overbound 14 measured adatoms by a mean 12% of their bonds (0.41 eV), and RPBE erred by 5%. Against nine measured enthalpies of reactions among main-group gases, the bare electronic energies were off by a mean 2% (0.16 eV) in r²SCAN+rVV10, 8% in RPBE, 5% in rev-vdW-DF2 and 2% in HSE06. Against four of tungsten's fluorides, which also lack spin–orbit coupling, r²SCAN+rVV10 overbound by a mean 7% (0.9 eV). Removal energies haven't been checked against measurements, and aren't etch rates. They can jump by several eV between coverages, with how well the hole heals. Of about 1,600 whose remaining atoms another calculation also reached, a fifth were over 10% lower with the rest in its lowest known form. RPBE's removal energies can be far below the others'. In one test each on Si, TiN and HfO₂, relaxing the slabs in RPBE at its own volume raised them by 1, 5 and 19% (up to 0.65 eV), which closed under a fifth of that difference. A second search, twice as hard and from another seed, ended over 0.05 eV a cell above or below the first in 3 of 78 plain overlayers, and in 33 of 76 rebuilt layers. Those 33 differed by a median 3% of the mean reaction energy (0.04 eV), and four by over 10%. On the same structures and one k-point, VASP differed from our DFT code by a mean 0.7% in both 173 reaction energies (0.01 eV) and 100 removal energies (0.03 eV). Lower structures can still have been missed. A rebuilt layer's shift of levels depends on the structure that its search ended in, which all the methods share. In 76 such layers a second search moved it by a mean 22% (0.24 eV) in r²SCAN+rVV10, and by up to 2 eV, with a change of sign. It moved 78 plain overlayers' shifts by a mean 4%, and seven of those by 0.05 to 0.5 eV.", "doubts": ["Some of these results are doubtful; see the notes after them."], "lowest_structure_in_r²SCAN+rVV10": "Back bonds broken in the cell: 23. Added atoms that lie beneath a neighbour: 11. Atoms other than H, N, O, S and halogens that lie over 1.2 Å from the starting places that they best match: 8 Nb (up to 7.1 Å; 8 lifted by over 1.5 Å, and at most 6.7). With so many moved, another matching of the atoms could give far fewer broken and new bonds. New bonds among the surface's own atoms: 3 Nb–N. The added atoms have parted a group of 31 of its own atoms from the rest, so which atom came from where is unsure.", "reaction_energies_eV (negative is downhill)": [{"reaction": "1/2 F₂(g) → F(surface)", "mean_from_the_starting_surface": {"r²SCAN+rVV10": -4.25, "RPBE": -3.81, "rev-vdW-DF2": -3.93}, "methods_on_its_sign": "they agree", "mean_from_12_to_16_in_the_cell": {"r²SCAN+rVV10": -4.12, "RPBE": -3.6, "rev-vdW-DF2": -3.84}}, {"reaction": "F(g) → F(surface)", "mean_from_the_starting_surface": {"r²SCAN+rVV10": -5.11, "RPBE": -4.79, "rev-vdW-DF2": -5.1}, "methods_on_its_sign": "they agree"}, {"reaction": "HF(g) → F(surface) + 1/2 H₂(g)", "mean_from_the_starting_surface": {"r²SCAN+rVV10": -1.43, "RPBE": -1.11, "rev-vdW-DF2": -1.21}, "methods_on_its_sign": "they agree"}], "taking_off_an_atom": {"about": "The energy to take one atom of the surface into the gas, alone or with ligands from within 5 Å. PET-MAD-S ranked up to 12 unlike atoms that have enough within that reach, mostly with only their own and the nearest others, and DFT relaxed what the easiest of those left behind. That had no further search, so each value is an upper bound on its reaction's energy in this cell. A lone atom was taken from a modified site. Bonds and moves are net changes, since a like atom can drop into the hole. Only these products were tried.", "from_this_surface": [{"leaves_as": "NbF₂(g)", "its_unpaired_electrons_in_r²SCAN+rVV10": 3, "energy_eV": {"r²SCAN+rVV10": 6.01, "RPBE": 4.57, "rev-vdW-DF2": 5.88}, "methods_on_the_sign": "they agree", "bonds_cut": {"Nb–F": 4}, "its_ligands": "It had 2 of its 2 ligands already.", "atoms_tried": 8, "largest_move_of_the_rest_Å": 0.56}, {"leaves_as": "NbF₅(g)", "its_unpaired_electrons_in_r²SCAN+rVV10": 0, "energy_eV": {"r²SCAN+rVV10": 3.06, "RPBE": 0.93, "rev-vdW-DF2": 2.47}, "methods_on_the_sign": "they agree", "bonds_cut": {"Nb–F": 4}, "its_ligands": "It had 5 of its 5 ligands already.", "atoms_tried": 8, "largest_move_of_the_rest_Å": 0.66}, {"leaves_as": "NF₃(g)", "its_unpaired_electrons_in_r²SCAN+rVV10": 0, "energy_eV": {"r²SCAN+rVV10": 13.88, "RPBE": 11.85, "rev-vdW-DF2": 12.95}, "methods_on_the_sign": "they agree", "bonds_cut": {"Nb–N": 4, "Nb–F": 3}, "net_bonds_gained_by_the_rest": {"Nb–N": 1}, "its_ligands": "It had none of its 3 ligands, and took 3 from other atoms.", "atoms_tried": 8, "largest_move_of_the_rest_Å": 0.9, "with_the_rest_in_its_lowest_known_form": {"about": "Another calculation reached a lower structure of the remaining atoms, by taking NF₃ off the surface with added F (16 in the cell), in another structure of that surface. Getting there from this one may take several hops, which weren't calculated.", "energy_eV": {"r²SCAN+rVV10": 12.83, "RPBE": 10.87, "rev-vdW-DF2": 11.79}}}], "from_the_starting_surface": [{"leaves_as": "Nb(g)", "its_unpaired_electrons_in_r²SCAN+rVV10": 5, "energy_eV": {"r²SCAN+rVV10": 8.64, "RPBE": 7.92, "rev-vdW-DF2": 9.38}, "methods_on_the_sign": "they agree", "bonds_cut": {"Nb–N": 5}, "atoms_tried": 1, "largest_move_of_the_rest_Å": 0.2}]}, "the_modified_layer": {"about": "All in r²SCAN+rVV10, as means over each group. For the surface's own atoms, two numbers are the values before and after the modification. Bonds are judged by distance. A back bond joins two of the starting surface's atoms, other than H and terminal groups, and counts as broken once it's 25% longer or another atom has gone into it. ICOHP (more negative for a stronger covalent bond, and not a bond energy) and the bond order ICOBI come from our DFT code's own, still provisional projection, and compare only between bonds of the same elements. Bader's charges are left out where their basins are in doubt. Löwdin's depend on the projection, and show only trends.", "added_atoms": [{"atoms": "11 F, bonded to 2 Nb, with at least one of those over 0.6 Å above it", "height_over_those_Å": 0.19, "Bader_charge_e": -0.75, "Löwdin_charge_e": -0.47, "F–Nb": {"length_Å": 2.089, "range_Å": [1.97, 2.21], "ICOHP_eV": -3.54, "ICOBI": 0.36}}, {"atoms": "4 F, bonded to 1 Nb", "height_over_those_Å": 1.63, "Bader_charge_e": -0.61, "Löwdin_charge_e": -0.38, "F–Nb": {"length_Å": 1.865, "range_Å": [1.84, 1.9], "ICOHP_eV": -6.62, "ICOBI": 0.86}}, {"atoms": "1 F, bonded to 2 Nb", "height_over_those_Å": 0.75, "Bader_charge_e": -0.72, "Löwdin_charge_e": -0.45, "F–Nb": {"length_Å": 2.089, "range_Å": [2.01, 2.17], "ICOHP_eV": -3.48, "ICOBI": 0.38}}], "lowest_and_highest_added_atom_over_the_starting_top_Å": [-2.5, 5.84], "mean_distance_to_the_nearest_like_added_atom_Å": {"F": 2.79}, "the_surface's_atoms": [{"atoms": "16 Nb, bonded to 1 F of the added atoms", "rise_Å": -0.04, "Bader_charge_e": [1.84, 2.08], "change_of_Löwdin_charge_e": 0.2, "back_bonds_an_atom": {"before": 5.5, "kept": 5.0, "broken": 0.5}, "kept_back_bonds": {"to": "N", "length_Å": [2.196, 2.196], "ICOHP_eV": [-3.6, -3.71], "ICOBI": [0.51, 0.537]}}, {"atoms": "6 lifted Nb, bonded to 1 F of the added atoms", "rise_Å": 4.01, "Bader_charge_e": [1.6, 2.13], "change_of_Löwdin_charge_e": 0.41, "back_bonds_an_atom": {"before": 6.0, "kept": 4.5, "broken": 1.5, "new": {"N": 0.5}}, "kept_back_bonds": {"to": "N", "length_Å": [2.23, 2.179], "ICOHP_eV": [-3.07, -4.0], "ICOBI": [0.403, 0.6]}}, {"atoms": "1 lifted Nb, bonded to 6 F of the added atoms", "rise_Å": 6.69, "Bader_charge_e": [1.6, 3.05], "change_of_Löwdin_charge_e": 1.33, "back_bonds_an_atom": {"before": 6.0, "kept": 1.0, "broken": 5.0}, "kept_back_bonds": {"to": "N", "length_Å": [2.214, 2.706], "ICOHP_eV": [-3.23, -1.15], "ICOBI": [0.403, 0.205]}}], "broken_back_bonds_in_the_cell": 23}, "levels_eV": {"work_function_before_and_after": {"r²SCAN+rVV10": [3.18, 5.34], "RPBE": [3.0, 5.16], "rev-vdW-DF2": [3.56, 5.52]}, "its_change": {"r²SCAN+rVV10": 2.17, "RPBE": 2.15, "rev-vdW-DF2": 1.97}}, "other_structures": {"others_that_r²SCAN+rVV10_relaxed_to_within_0.01_to_0.2_eV_a_cell": 1, "some_with_other_sites_or_bonds (which needn't be the next lowest)": [{"r²SCAN+rVV10_energy_above_this_one_eV_a_cell": 0.0, "added_atoms": "12 F bonded to 2 Nb, with at least one of those over 0.6 Å above it; 4 F bonded to 1 Nb. Broken bonds of the surface's own: 23. New ones: 3."}, {"r²SCAN+rVV10_energy_above_this_one_eV_a_cell": 0.24, "added_atoms": "8 F bonded to 2 Nb, with at least one of those over 0.6 Å above it; 5 F bonded to 1 Nb; 3 F bonded to 2 Nb. Broken bonds of the surface's own: 20."}]}, "structure": {"about": "Relaxed in r²SCAN+rVV10, in Cartesian Å, and without its 16 deepest atoms.", "cell": [[8.805, 0.0, 0.0], [0.0, 8.805, 0.0], [0.0, 0.0, 26.0]], "added": ["F 0.73 8.16 14.60", "F 7.83 1.05 14.51", "F 4.26 2.22 12.57", "F 8.70 7.04 12.56", "F 1.81 0.18 12.53", "F 6.86 8.74 12.52", "F 0.07 2.00 12.49", "F 6.77 4.41 12.47", "F 0.06 8.73 6.28", "F 2.16 6.63 6.28", "F 6.66 6.55 6.28", "F 4.43 4.37 6.28", "F 4.38 0.04 6.27", "F 6.50 2.27 6.27", "F 8.73 4.48 6.26", "F 2.30 2.14 6.26"], "others": ["Nb 8.71 0.16 13.16", "Nb 4.43 2.22 10.69", "Nb 6.48 4.51 10.60", "N 4.36 0.01 10.55", "N 2.21 6.67 10.52", "N 0.02 4.45 10.48", "N 4.42 4.39 10.48", "N 6.56 2.23 10.48", "Nb 8.80 6.51 10.46", "N 8.78 0.04 10.46", "Nb 2.38 8.69 10.46", "N 6.64 6.60 10.41", "N 2.24 2.22 10.39", "Nb 6.40 8.76 10.36", "Nb 2.33 4.59 10.33", "Nb 8.79 2.31 10.31", "N 0.01 6.63 8.51", "N 4.39 2.21 8.50", "N 6.62 4.42 8.48", "N 2.18 0.02 8.41", "Nb 6.66 2.12 8.38", "Nb 4.33 4.48 8.38", "Nb 4.44 8.80 8.38", "Nb 2.36 6.56 8.37", "Nb 8.77 0.18 8.37", "Nb 6.42 6.70 8.36", "Nb 2.08 2.26 8.36", "Nb 0.03 4.29 8.35", "N 4.40 6.62 8.25", "N 2.16 4.40 8.17", "N 6.64 8.79 8.17", "N 8.77 2.23 8.05", "Nb 4.40 4.40 4.20", "Nb 6.60 6.60 4.20", "Nb 4.40 0.00 4.20", "Nb 6.60 2.20 4.20", "Nb 0.00 4.40 4.20", "Nb 2.20 6.60 4.20", "Nb 0.00 0.00 4.20", "Nb 2.20 2.20 4.20", "N 6.60 4.40 4.20", "N 0.00 6.60 4.20", "N 6.60 0.00 4.20", "N 0.00 2.20 4.20", "N 2.20 4.40 4.20", "N 4.40 6.60 4.20", "N 2.20 0.00 4.20", "N 4.40 2.20 4.20"]}, "notes_on_the_results": {"doubts": ["In r²SCAN+rVV10 the program warned of: density in vacuum.", "In RPBE the program warned of: density in vacuum.", "An added atom is bonded to a held one, so the slab is thin for this layer.", "In r²SCAN+rVV10 the work function of the slab's held back has moved by -0.44 eV (13%), so the slab is thin for this layer."]}, "run_times": ["r²SCAN+rVV10 relaxation of the starting surface in our DFT code, with other functionals' single points (64 atoms): 2,398 s on 16 vCPUs (Intel Xeon).", "r²SCAN+rVV10 relaxations of a gas in our DFT code, with other functionals' single points, 8 runs (1 to 6 atoms): 29 to 1,932 s each on 8 vCPUs (AMD EPYC, AMD EPYC 9755).", "relaxations with the treatment undone, on the learned potential PET-MAD-S (1.6): 21 s on 32 vCPUs (AMD EPYC 9755).", "r²SCAN+rVV10 relaxations of the surfaces that products leave behind, in our DFT code, with other functionals' single points, 3 runs (63 to 77 atoms): 1,122 to 6,049 s each on 32 vCPUs (AMD EPYC 9755, Intel Xeon 6975P-C).", "basin hopping on the learned potentials PET-MAD-XS and PET-MAD-S (1.6), 5 runs (80 atoms): 1,472 to 2,388 s each on 16 vCPUs (AMD EPYC, Intel Xeon).", "random changes to structures, with no calculation, 2 runs: 7 to 8 s each on 4 vCPUs (AMD EPYC).", "relaxations with a learned potential, and not DFT, 6 runs (80 atoms): 2 to 31 s each on one shared H100.", "r²SCAN+rVV10 relaxations of a coverage's candidates in our DFT code, with other functionals' single points, 5 runs (80 atoms): 1,745 to 7,366 s each on 32 vCPUs (AMD EPYC 9755, Intel Xeon 6975P-C)."]}